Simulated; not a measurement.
{"formula": "MgBeB14", "space_group": "Imma", "property": "relaxed structure and formation energy", "method": {"name": "r²SCAN", "program": "dft", "known_error": "On alloys and other crystals with few anions or none in our tests, it missed measured formation enthalpies by 0.05 eV per atom and volumes by 1.5% on average. Its competing phases and elements may have used any of our builds. Put on one zero, their energies agreed within 0.13 meV per atom in nine of ten, but about one magnetic run in fifty ended in another state."}, "notes": ["A learned potential took the relaxation's first steps, and DFT finished it. No distortion of lower symmetry was looked for, except any that an order of spins or orbitals brings, so the crystal may be unstable against one.", "The hull is built from a list of measured and predicted phases of these elements, in the same method. Most of those were relaxed by a learned potential and then loosely by DFT, which in a few left the potential's cell as it was.", "A label such as B1 counts that element's sites, in the structure's order.", "The formation energy is relative to hcp Mg, hcp Be and α-rhombohedral B.", "Our list of phases has no other structure of this formula, so none was compared.", "The gap in r²SCAN is typically 20 to 30% too narrow, by our tests."], "structure": {"cell": {"a": 5.766, "b": 10.166, "c": 8.097}, "sites": [["Mg", "4e", 0, 0.25, 0.6353], ["Be", "4c", 0.25, 0.25, 0.25], ["B", "8h", 0, 0.0882, 0.1718], ["B", "8h", 0, 0.156, 0.3708], ["B", "8h", 0, 0.1665, 0.9722], ["B", "16j", 0.1599, 0.0632, 0.8381], ["B", "16j", 0.2476, 0.0812, 0.4532]], "relaxed_in": "r²SCAN", "before_relaxation": {"source": "a calculated one from the Alexandria database", "space_group": "Imma", "cell": {"a": 5.778, "b": 10.181, "c": 8.11}, "sites": [["Mg", "4e", 0, 0.25, 0.6366], ["Be", "4c", 0.25, 0.25, 0.25], ["B", "8h", 0, 0.0884, 0.1723], ["B", "8h", 0, 0.1561, 0.3713], ["B", "8h", 0, 0.1664, 0.9724], ["B", "16j", 0.1598, 0.0631, 0.838], ["B", "16j", 0.2476, 0.0812, 0.4532]]}}, "values": {"formation_energy_eV_per_atom": -0.151, "energy_above_hull_meV_per_atom": 0, "cohesive_energy_eV_per_atom": 5.91, "band_gap_eV": 1.19, "gap_is_direct": false, "least_direct_gap_eV": 1.77, "density_g_per_cm3": 2.58, "volume_Å3_per_atom": 7.42, "magnetic_order": "none", "dimensions_of_bonding": 3, "is_polar": false, "nearest_neighbours_Å": {"B–B": 1.7, "Be–B": 1.99, "Mg–B": 2.35}, "neighbours": {"Mg": "16 B (2 at 2.35 and 14 at 2.67 to 2.86 Å, the nearest two 48° apart) [4 more B at 3.13 Å]", "Be": "12 B (4 at 1.99, 4 at 2.28 and 4 at 2.38 Å) [4 more B at 2.80 Å]", "B1": "6 B (1 at 1.75, 2 at 1.77 and 3 at 1.80 Å) and 2 Be at 2.28 Å", "B2": "4 B (3 at 1.75 and 1 at 1.91 Å), 2 Be at 1.99 Å and 1 Mg at 2.35 Å", "B3": "6 B (1 at 1.70, 2 at 1.77 and 3 at 1.80 Å) and 1 Mg at 2.86 Å", "B4": "6 B at 1.77 to 1.84 Å and 2 Mg at 2.67 and 2.74 Å", "B5": "6 B at 1.75 to 1.82 Å, 1 Be at 2.38 Å and 1 Mg at 2.68 Å"}, "shortest_distances_of_other_pairs_Å": {"Be–Be": 2.88, "Mg–Mg": 3.43, "Mg–Be": 3.44}, "lowest_mixture_of_other_formulas": [{"formula": "BeB7", "space_group": "Cm", "share_of_atoms": 0.5, "formation_energy_eV_per_atom": -0.092, "structure_is_from": "our own calculations"}, {"formula": "MgB7", "space_group": "Imma", "share_of_atoms": 0.5, "formation_energy_eV_per_atom": -0.16, "structure_is_from": "the Materials Project"}], "energy_above_that_mixture_meV_per_atom": -25}, "notes_on_the_results": {"notes": ["The relaxed crystal is itself among the listed phases, one from Alexandria.", "No moments survive from a start with parallel spins.", "The band gap is indirect, from a point near k = (0, 0, 0.53) to a point near k = (0.31, 0, 0.03). The least direct gap lies at a point near k = (0.39, 0, 0.53). Here k is in the reciprocal axes of the conventional cell."]}, "run_times": {"relaxation_and_ground_state": ["The learned potential PET-MAD, first guess at the structure, which DFT may not use (32 atoms): 16 s on 4 vCPUs (AMD EPYC).", "r²SCAN single point (32 atoms, 45 k-points, spin-polarised): 12 s on 4 vCPUs (Intel Xeon).", "r²SCAN single point (32 atoms, 192 k-points): 10 s on 16 vCPUs (Intel Xeon).", "r²SCAN relaxation (32 atoms, 45 k-points, 6 steps): 7 s on 16 vCPUs (Intel Xeon).", "r²SCAN single point with band energies, 3 runs (32 atoms, 45 k-points): from 6 s (bands at 26 k-points) to 9 s (bands at 30 k-points) on 16 vCPUs (Intel Xeon), summing to 23 s.", "Together these used 13 vCPU-minutes."]}}